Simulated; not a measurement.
{"formula": "RuPSe", "space_group": "P2_1/c", "property": "point defect", "of": {"defect": "As on Se's site"}, "method": {"name": "r²SCAN supercell at one k-point, searched from several starting structures in PBEsol, corrected for its size, and set against HSE06's band edges", "program": "VASP 6.6.1, with our DFT code for the band edges and the permittivity, and pydefect 0.10.1 for the correction", "known_error": "Twenty-four acceptors' levels were 0.26 eV from measured ones on average, and mostly too deep; formation energies were 0.5 eV off for Schottky and Frenkel pairs, nearly all in halides, and a like calculation of neutral oxygen vacancies was 0.8 eV off."}, "notes": ["Charges from +1 to −1 were calculated, in a supercell of 72 atoms whose images lie 11.2 Å apart. There, at one mean-value k-point, away from Γ, VASP relaxed nine defect structures with PBEsol, and then, with r²SCAN, the best at each charge that the defect held. A relaxation stops, often at its first step in the second functional, once it is predicted to gain under 4 meV more in the first or 8 meV in the second, and that gain is counted. One that runs out of steps may have up to 50 meV left. The size correction (after Kumagai and Oba) uses a static permittivity of 26 to 27 by axis.", "Only the nearest neighbours are listed, so longer bonds may be left out."], "caution": "Some of these results are doubtful; see the notes after them.", "structure": {"cell": {"a": 5.937, "b": 5.948, "c": 6.016, "beta": 112.01}, "sites": [["Ru", "4e", 0.2355, 0.0098, 0.2102], ["P", "4e", 0.3553, 0.1282, 0.6203], ["Se", "4e", 0.1657, 0.6234, 0.308]], "relaxed_in": "r²SCAN", "starting_structure": "a calculated one from the Materials Project"}, "values": {"host_band_gap_eV": 0.82, "stable_charges": [-1], "further_charges_may_be_stable": true, "transition_levels": [], "formation_energy_with_fermi_level_at_valence_band_top_eV": {"-1": 0.87}, "formation_energy_with_fermi_level_in_mid_gap_eV": 0.46, "growth_for_these_energies": {"favours_the_defect": "most", "chemical_potentials_from_elements_at_0_K_eV": {"As": -0.18, "Se": -0.12}, "in_equilibrium_with": ["the phases into which the crystal would decompose, in its place", "solid RuSe₂ from the Materials Project", "solid RuAsSe from our own calculations"]}}, "ground_state": {"method": "r²SCAN", "program": "our DFT code", "energy_above_hull_meV_per_atom": 157, "magnetic_order": "none"}, "notes_on_the_results": {"notes": ["Aligned by the mean electrostatic potential, HSE06's valence-band top lies 0.39 eV below r²SCAN's, and its conduction-band bottom 0.09 eV above r²SCAN's, whose gap is 0.34 eV with the supercell's settings. Unless it is said below, a deep level stays put while those edges move, so its depth changes by that edge's shift.", "At a charge of −1, it has 1 P at 2.34 Å and 3 Ru at 2.44 to 2.46 Å, where Se had 1 P at 2.40 Å and 3 Ru at 2.44 Å. At a charge of +1, it has 1 P at 2.35 Å and 3 Ru at 2.44 to 2.56 Å, where Se had 1 P at 2.40 Å and 3 Ru at 2.44 Å.", "These energies put the crystal 69 meV per atom above its competing phases of other formulas, so it is taken as level with them, which narrows the chemical potentials' range or fixes them.", "At a charge of +1, but for the move of the valence-band top to HSE06's, holes are bound hardly more deeply than in the perfect crystal, if at all, and may lie on the host. So that charge isn't counted. Whether a charge more positive than −1 is stable isn't known, since that turns on an energy that this method can't give.", "These numbers aren't settled, and are only for information. With the Fermi level at the valence-band top, the formation energy came out at 0.40 eV at a charge of +1. Counted from the valence-band top, the runs put the level (+1/−1) at 0.24 eV.", "No growth is in equilibrium with so unstable a crystal. Its own atoms' chemical potentials are on average 0.07 eV higher than those that are used, and one element's may be many times that, which would shift the formation energies, but not the levels.", "The remaining notes are on the crystal's structure and ground state.", "The crystal lies 157 meV per atom above another structure of this formula, one from our own calculations in space group P2_1/c too but with its atoms arranged differently.", "In r²SCAN, a gap as narrow as this crystal's is often half the real one, or less."]}, "run_times": {"this_property": ["Our DFT code, r²SCAN single point (12 atoms, 48 k-points): 6 s on 4 vCPUs (Intel Xeon 6975P-C).", "Our DFT code, HSE06 single point with band energies (12 atoms, 80 k-points, bands at 3 k-points): 2.1 min on 16 vCPUs (AMD EPYC).", "Our DFT code, HSE06 single point (12 atoms, 80 k-points): 64 s on 16 vCPUs (AMD EPYC).", "Our DFT code, r²SCAN single point with band energies (12 atoms, 96 k-points, bands at 4 k-points): 13 s on 4 vCPUs (AMD EPYC).", "Our DFT code, r²SCAN DFPT Γ-point phonons, permittivity and Born charges with their ground state (12 atoms, 120 k-points, further k-points of its own for the field's response): 1.9 min on 16 vCPUs (AMD EPYC).", "pydefect, finite-size charge corrections, 8 runs: 2 to 3 s each on 4 vCPUs (AMD EPYC), summing to 21 s.", "Its runs, timed or not, include those on the perfect crystal, and any on an element, but not those behind its hull of competing phases."]}}